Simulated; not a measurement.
{"formula": "Mn3Ni4Al", "space_group": "I4/mmm", "property": "electric field gradients and quadrupole couplings", "method": {"name": "r²SCAN", "program": "our DFT code", "known_error": "In our tests on 74 crystals, none a known magnet or with a U, 83 quadrupole couplings lay typically 10% from the measured ones, but small ones can be far off, and in four salts with nearly degenerate d orbitals Fe's Mössbauer splittings were mostly 1.6 to 3 times too large."}, "notes": ["The gradients are for atoms at rest. Vzz is the tensor's principal value of largest size. A coupling is the size of eQVzz/h, for the isotope's tabulated quadrupole moment Q (Stone, IAEA, INDC(NDS)-0833, 2021). A site's number counts its element's sites in the structure's order.", "The gradient at Ni is less sure than the known error says. In our repeats of gradients over 0.3 × 10²¹ V/m² that passed our other checks, our DFT code's and VASP's sizes differed by over a quarter at 17 of 48 sites of Ni and 12 of 44 of Ir, against 4% of all others.", "The gradients are those of the magnetic state, whose order, uneven filling of the orbitals or slight distortion can give a site a gradient or an asymmetry that the structure's symmetry forbids. Where it makes a site's atoms differ, the largest is given. An NQR line leaves out the hyperfine field of that order, which would split it.", "The remaining notes are on the crystal's structure and ground state.", "r²SCAN can give a metal moments that are too large, or that the real one lacks, and can choose the wrong order.", "r²SCAN's large moments on Mn made several metals' volumes over 5% too large in our tests."], "caution": "Some of these results are doubtful; see the notes after them.", "values": {"sites": {"Mn1": {"Vzz_1e21_V_per_m2": -1.2, "asymmetry": 0.0, "isotope": "55Mn", "quadrupole_coupling_size_MHz": 9.57, "highest_NQR_line_MHz": 2.87}, "Mn2": {"Vzz_1e21_V_per_m2": 0.69, "asymmetry": 0.0, "isotope": "55Mn", "quadrupole_coupling_size_MHz": 5.53, "highest_NQR_line_MHz": 1.66}, "Ni": {"Vzz_1e21_V_per_m2": -2.63, "asymmetry": 0.45, "isotope": "61Ni", "quadrupole_coupling_size_MHz": 10.3, "highest_NQR_line_MHz": 5.31}, "Al": {"Vzz_1e21_V_per_m2": 0.3, "asymmetry": 0.0, "Vzz_axis": "along c", "isotope": "27Al", "quadrupole_coupling_size_MHz": 1.08, "highest_NQR_line_MHz": 0.323}}}, "structure": {"cell": {"a": 4.01, "c": 12.147}, "sites": [["Mn", "2a", 0, 0, 0], ["Mn", "4e", 0, 0, 0.2513], ["Ni", "8g", 0, 0.5, 0.124], ["Al", "2b", 0, 0, 0.5]], "relaxed_in": "r²SCAN", "starting_structure": "a calculated one from the Alexandria database"}, "ground_state": {"method": "r²SCAN", "program": "our DFT code", "energy_above_hull_meV_per_atom": 15, "magnetic_order": "ferromagnetic"}, "notes_on_the_results": {"notes": ["By Löwdin's projections, Al's p orbital along the axis of Vzz holds 0.98 electrons, and the two across it 0.98 each on average. These counts move charge from anions to cations, so they compare only between sites with like neighbours, and to about 0.03 electron. In our tests an imbalance of under 0.2 electron followed the gradient poorly.", "At Mn1, Mn2 and Ni, a coarser mesh of k-points may change the gradient by up to a quarter, or by 0.04 × 10²¹ V/m² where it is small."]}, "run_times": {"this_property": ["Our DFT code, r²SCAN single point with electric field gradients, 2 runs (8 atoms, spin-polarised): 33 s (1,944 k-points) and 45 s (4,000 k-points) on 16 vCPUs (AMD EPYC).", "Our DFT code, r²SCAN single point (8 atoms, 864 k-points, spin-polarised): 71 s on 4 vCPUs (AMD EPYC).", "Together these used 26 vCPU-minutes."]}}